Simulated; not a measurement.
{"formula": "CaY5Bi6", "space_group": "C2/m", "property": "electric field gradients and quadrupole couplings", "method": {"name": "r²SCAN+rVV10", "program": "dft", "known_error": "In our tests on 74 crystals, 83 quadrupole couplings of various elements lay typically 10% from the measured ones, and within 25% four times in five, though small ones can be far off."}, "notes": ["The gradients are for atoms at rest. Vzz is the tensor's principal value of largest size. A coupling is the size of eQVzz/h, for the isotope's tabulated quadrupole moment Q (Stone, IAEA, INDC(NDS)-0833, 2021, and for Bi arXiv:2503.19488). A site's number counts its element's sites in the structure's order. The gradients are calculated with harder PAW data than usual, which can change the gradients at elements other than Bi by about a tenth.", "Spin–orbit coupling is left out, which can move the gradients at and beside Bi. In our tests it moved some heavy elements' by next to nothing, and Bi's in Bi₂Se₃ by over half."], "caution": "Some of these results are doubtful; see the notes after them.", "structure": {"cell": {"a": 7.738, "b": 13.394, "c": 7.734, "beta": 109.41}, "sites": [["Ca", "2a", 0, 0, 0], ["Y", "2d", 0, 0.5, 0.5], ["Y", "4g", 0, 0.3327, 0], ["Y", "4h", 0, 0.1651, 0.5], ["Bi", "4i", 0.2536, 0, 0.7488], ["Bi", "8j", 0.2471, 0.3314, 0.7478]], "relaxed_in": "r²SCAN+rVV10", "starting_structure": "a calculated one from the Alexandria database"}, "values": {"sites": {"Ca": {"Vzz_1e21_V_per_m2": 0.02}, "Y1": {"Vzz_1e21_V_per_m2": -1.59, "asymmetry": 0.15}, "Y2": {"Vzz_1e21_V_per_m2": -0.11, "asymmetry": 0.78}, "Y3": {"Vzz_1e21_V_per_m2": 0.75, "asymmetry": 0.04}, "Bi1": {"Vzz_1e21_V_per_m2": -2.76, "asymmetry": 0.73, "Vzz_axis": "along its bonds to Ca and Y", "isotope": "209Bi", "quadrupole_coupling_size_MHz": 28.1, "highest_NQR_line_MHz": 4.48}, "Bi2": {"Vzz_1e21_V_per_m2": -1.98, "asymmetry": 0.49, "Vzz_axis": "along its bonds to Ca and Y", "isotope": "209Bi", "quadrupole_coupling_size_MHz": 20.2, "highest_NQR_line_MHz": 3.29}}}, "ground_state": {"method": "r²SCAN+rVV10", "program": "dft", "energy_above_hull_meV_per_atom": 14, "magnetic_order": "none"}, "notes_on_the_results": {"notes": ["At Bi1, a coarser mesh of k-points changes the gradient by 9%.", "At Bi2, a coarser mesh of k-points changes the gradient by 9%.", "By Löwdin's projections, Bi1's p orbital along the axis of Vzz holds 1.34 electrons, and the two across it 1.32 each on average; Bi2's p orbital along the axis of Vzz holds 1.34 electrons, and the two across it 1.32 each on average. These counts move charge from anions to cations, so they compare only between sites with like neighbours, and to about 0.03 electron. In our tests an imbalance of under 0.2 electron followed the gradient poorly.", "At Ca, Y1, Y2 and Y3, a coarser mesh of k-points may change the gradient by up to a quarter, or by 0.04 × 10²¹ V/m² where it is small.", "At Ca the asymmetry comes out as 0.88, and 43Ca's coupling and highest NQR line as 0.021 and 0.004 MHz. Only Vzz is given as a value, and it shows only that the gradient is near zero, since in a metal so small a one may be mostly the k-mesh's noise.", "Where the asymmetry is near 1, Vzz's sign and axis say little."]}, "run_times": {"this_property": ["r²SCAN+rVV10 single point with electric field gradients, 2 runs (12 atoms, 800 eV cutoff): 42 s (294 k-points) and 92 s (525 k-points) on 16 vCPUs (AMD EPYC).", "r²SCAN+rVV10 single point (12 atoms, 294 k-points): 29 s on 16 vCPUs (AMD EPYC).", "Together these used 43 vCPU-minutes."]}}